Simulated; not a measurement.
{"formula": "SrYMg2", "space_group": "P4/mmm", "property": "relaxed structure and formation energy", "method": {"name": "r²SCAN", "program": "dft", "known_error": "On alloys and other crystals with few anions or none in our tests, it missed measured formation enthalpies by 0.05 eV per atom and volumes by 1.5% on average. Its competing phases and elements may have used any of our builds. Put on one zero, their energies agreed within 0.13 meV per atom in nine of ten, but about one magnetic run in fifty ended in another state."}, "notes": ["A learned potential took the relaxation's first steps, and DFT finished it. No distortion of lower symmetry was looked for, except any that an order of spins or orbitals brings, so the crystal may be unstable against one.", "The hull is built from a list of measured and predicted phases of these elements, in the same method. Most of those were relaxed by a learned potential and then loosely by DFT, which in a few left the potential's cell as it was.", "In our tests the cohesive energies of 22 transition metals missed by 0.4 eV per atom on average, and a compound carries its elements' errors in proportion.", "The states at the Fermi level are averaged over about 0.1 eV.", "The formation energy is relative to fcc Sr (ferromagnetic in r²SCAN, unlike the real metal; the moments lower that metal by about 8 meV per Sr atom), hcp Y (ferromagnetic in r²SCAN, unlike the real metal; the moments lower that metal by about 40 meV per Y atom) and hcp Mg.", "Our list of phases has no other structure of this formula, so none was compared."], "caution": "Some of these results are doubtful; see the notes after them.", "structure": {"cell": {"a": 3.982, "c": 8.055}, "sites": [["Sr", "1a", 0, 0, 0], ["Y", "1b", 0, 0, 0.5], ["Mg", "2h", 0.5, 0.5, 0.2844]], "relaxed_in": "r²SCAN", "before_relaxation": {"source": "a calculated one from the Alexandria database", "space_group": "P4/mmm", "cell": {"a": 3.984, "c": 8.006}, "sites": [["Sr", "1a", 0, 0, 0], ["Y", "1b", 0, 0, 0.5], ["Mg", "2h", 0.5, 0.5, 0.2841]]}}, "values": {"formation_energy_eV_per_atom": -0.062, "energy_above_hull_meV_per_atom": 35, "cohesive_energy_eV_per_atom": 2.4, "band_gap_eV": 0.0, "states_at_fermi_level_per_eV_per_atom": 0.85, "unenhanced_sommerfeld_coefficient_mJ_per_K2_per_mol_of_atoms": 2.0, "density_g_per_cm3": 2.93, "volume_Å3_per_atom": 31.93, "magnetic_order": "ferromagnetic", "kind_of_order_is_decided_in_this_method": false, "net_moment_μB_per_formula_unit": 0.28, "dimensions_of_bonding": 3, "is_polar": false, "nearest_neighbours_Å": {"Y–Mg": 3.31, "Sr–Mg": 3.63}, "neighbours": {"Sr": "8 Mg at 3.63 Å, 4 Sr at 3.98 Å and 2 Y at 4.03 Å", "Y": "8 Mg at 3.31 Å, 4 Y at 3.98 Å and 2 Sr at 4.03 Å", "Mg": "4 Y at 3.31 Å, 1 Mg at 3.47 Å and 4 Sr at 3.63 Å"}, "lowest_mixture_of_other_formulas": [{"formula": "YMg", "space_group": "Pm-3m", "share_of_atoms": 0.5, "formation_energy_eV_per_atom": -0.112, "structure_is_from": "the Materials Project"}, {"formula": "SrMg2", "space_group": "P6_3/mmc", "share_of_atoms": 0.375, "formation_energy_eV_per_atom": -0.111, "structure_is_from": "the Materials Project"}, {"formula": "Sr", "share_of_atoms": 0.125}], "energy_above_that_mixture_meV_per_atom": 35}, "notes_on_the_results": {"notes": ["The magnetic order is undecided, since a rougher run with opposed spins, which are slight within the atomic spheres, ended near or below parallel spins and wasn't followed up. DFT often gives a metal weak moments that the real one lacks, so this one's may not be real."]}, "run_times": {"relaxation_and_ground_state": ["The learned potential PET-MAD, first guess at the structure, which DFT may not use (4 atoms): 11 s on 4 vCPUs (Intel Xeon).", "r²SCAN single point, 11 runs: from 7 s (4 atoms, 384 k-points, light settings) to 17 s (8 atoms, 250 k-points, spin-polarised, light settings) on 4 vCPUs (AMD EPYC), summing to 2.2 min.", "r²SCAN relaxation, 2 runs (4 atoms, 294 k-points): 10 s (4 steps) and 26 s (spin-polarised, 5 steps) on 4 vCPUs (AMD EPYC).", "r²SCAN relaxation, 2 runs (4 atoms, 1,690 k-points, 5 steps): 13 s and 23 s (spin-polarised) on 16 vCPUs (AMD EPYC).", "r²SCAN single point with band energies (4 atoms, 1,690 k-points, bands at 164 k-points, spin-polarised): 15 s on 16 vCPUs (AMD EPYC).", "Together these used 26 vCPU-minutes."]}}